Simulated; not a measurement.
{"formula": "SiTe2", "space_group": "P-3m1", "property": "pair of antisites", "of": {"defect": "Si and Te on each other's sites", "ends_as": "another defect, in which an exchanged atom lies far from the site that it was given", "charge": 0}, "method": {"name": "r²SCAN+rVV10 supercell, relaxed in a fixed cell", "program": "dft", "known_error": "It wasn't checked against measurement; in seven tests a larger cell changed it by up to 0.34 eV, and may change it by more where the two atoms aren't neighbours or leave their sites."}, "notes": ["Two nearby atoms of unlike elements, from among Si and Te, were exchanged in a supercell of 54 atoms that repeats every 11.4 Å, and all atoms were relaxed in the fixed cell.", "The values leave out spin–orbit coupling.", "The remaining notes are on the crystal's structure and ground state.", "A real form can lie above another if it is made at high pressure or temperature. DFT can also misrank two forms, as r²SCAN puts rutile above anatase, and hcp Co above bcc."], "structure": {"cell": {"a": 3.788, "c": 6.74}, "sites": [["Si", "1a", 0, 0, 0], ["Te", "2d", "1/3", "2/3", 0.2386]], "relaxed_in": "r²SCAN+rVV10", "starting_structure": "a calculated one from the Materials Project"}, "values": {"energy_to_exchange_two_nearby_atoms_eV": 1.63}, "ground_state": {"method": "r²SCAN+rVV10", "program": "dft", "energy_above_hull_meV_per_atom": 121, "magnetic_order": "none"}, "notes_on_the_results": {"notes": ["The pair is Si–Te (2.71 Å), whose exchange takes 1.63 eV.", "The exchanged Si ends 2.2 Å from the site that it was given, so the energy is that of what the swap turns into, and not of a plain pair of antisites. The distances that shorten by 0.4 Å or more, to under 3.6 Å, are 1 Si–Te from 3.89 to 2.53 Å, 2 Si–Te from 3.79 to 2.79 Å and 1 Si–Si from 4.66 to 2.92 Å. Besides, 1 Si and 1 Te move by 0.7 to 2.2 Å.", "The final run's finer k-points lowered the swap's energy by 0.10 eV, which is included. A learned potential (PET-OMat) gave DFT its first guess. It also pushed the atoms around this pair to look for other minima, and the lowest that it reached in that way led DFT to a higher form. Also relaxed: the same pair from a pushed guess, 0.03 eV higher.", "The remaining notes are on the crystal's structure and ground state.", "The crystal lies 121 meV per atom above another structure of this formula, one built by analogy with a form of SiS₂, in space group P2_1/c, whose strongest bonds, judged by their lengths, form a three-dimensional network."]}, "run_times": {"this_property": ["The learned potential PET-OMat, relaxations of a supercell with an antisite pair (54 atoms, 1 defect position): 59 s on 16 vCPUs (AMD EPYC).", "r²SCAN+rVV10 relaxation in a fixed cell, 3 runs (54 atoms, 18 k-points): from 1.9 min (7 steps) to 2.8 min (10 steps) on 16 vCPUs (AMD EPYC), summing to 6.7 min.", "r²SCAN+rVV10 single point, 2 runs (3 atoms): 4 s (324 k-points) and 8 s (2,250 k-points) on 4 vCPUs (AMD EPYC).", "r²SCAN+rVV10 single point, 2 runs (54 atoms, 5×5×5 k-mesh): 2.9 to 3.8 min each on 16 vCPUs (AMD EPYC).", "Together these used 3.8 vCPU-hours.", "Its runs, timed or not, include those on the perfect crystal."]}}